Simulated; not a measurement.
{"series": "A free film of a compound in the phase polar orthorhombic (Pca2₁) with (110) faces, 8 layers of cations thick, at its crystal's own lattice, with 5 × (H2O taken up) on each face of the cell", "what_changes": "the compound", "about": "These values are gathered from the members' own records, and the series may have further members that aren't given here. A pair of members is compared in the methods that have both. The methods disagree on it if two put it in opposite orders, each by more than any stated margin, and it's otherwise too close to tell if one is within that margin. Signs are counted likewise. A percentage is null where the mean size is within the margin. Agreement between methods doesn't show that they're right.", "quantities": [{"quantity": "the mean surface energy of its two faces, against free H2O at 0 K, in J/m²", "methods_and_checks": ["Single points, in VASP unless another code is named, on r²SCAN+rVV10 structures that the learned potential PET-MAD searched, at 0 K with static nuclei. One-shot HSE06 is HSE06's energy and levels on r²SCAN+rVV10's orbitals, without self-consistency. r²SCAN+rVV10's adsorption energies of water, with no vibrations, against 10 heats measured on oxides' powders: 39% off on average (our mark is 25%), and 10 are too large in size; the changes between them are 59% off (mark 50%), and 26 of 33 go the right way. This missed our marks. r²SCAN+rVV10's adsorption energies of water and ammonia, with no vibrations, against 6 from thermal desorption off single faces of TiO2 and MgO: 24% off on average (our mark is 25%), and 5 are too large in size; the changes between them are 40% off (mark 50%), and 6 of 6 go the right way. This met our marks. r²SCAN+rVV10's surface energies with water, against 7 measured on powders: 62% off on average (our mark is 25%), and 0 are too large in size; the changes between them are 92% off (mark 50%), and 13 of 17 go the right way. This missed our marks. A search with twice the effort, from another seed, found a lower form, by over 0.02 J/m², in 3 of 34 films with an ending or moved ions that keep their phase. The largest gain was 0.09 J/m², or 8% of their mean surface energy. The records give the forms so found, but a film with no such start may have missed as much."], "members": [{"member": "HfO2", "note": "Some of its molecules are on no cation, and its levels depend on how those are turned, so they aren't compared.", "r²SCAN+rVV10": -0.952, "r²SCAN": -0.902, "PBEsol": -1.006, "LDA": -1.608, "one-shot HSE06": -0.677}, {"member": "ZrO2", "note": "Some of its molecules are on no cation, and its levels depend on how those are turned, so they aren't compared.", "r²SCAN+rVV10": -0.945, "r²SCAN": -0.894, "PBEsol": -1.002, "LDA": -1.584, "one-shot HSE06": -0.685}, {"member": "Hf0.5Zr0.5O2", "note": "Some of its molecules are on no cation, and its levels depend on how those are turned, so they aren't compared.", "r²SCAN+rVV10": -0.956, "r²SCAN": -0.907, "PBEsol": -1.016, "LDA": -1.611, "one-shot HSE06": -0.693}], "agreement": {"margin": 0.02, "all methods": {"on_each_member's_sign": {"agree": 3, "disagree": 0}, "on_each_pair's_order": {"agree": 0, "disagree": 0, "too_close_to_tell": 3}}, "r²SCAN against r²SCAN+rVV10": {"on_each_member's_sign": {"agree": 3, "disagree": 0}, "on_each_pair's_order": {"agree": 0, "disagree": 0, "too_close_to_tell": 3}, "mean_difference": 0.05, "mean_absolute_difference_as_percent_of_the_mean_size": 5.3, "mean_absolute_difference_in_changes_between_members_as_percent_of_their_mean_size": null}, "PBEsol against r²SCAN+rVV10": {"on_each_member's_sign": {"agree": 3, "disagree": 0}, "on_each_pair's_order": {"agree": 0, "disagree": 0, "too_close_to_tell": 3}, "mean_difference": -0.057, "mean_absolute_difference_as_percent_of_the_mean_size": 6.0, "mean_absolute_difference_in_changes_between_members_as_percent_of_their_mean_size": null}, "LDA against r²SCAN+rVV10": {"on_each_member's_sign": {"agree": 3, "disagree": 0}, "on_each_pair's_order": {"agree": 0, "disagree": 0, "too_close_to_tell": 3}, "mean_difference": -0.65, "mean_absolute_difference_as_percent_of_the_mean_size": 68.3, "mean_absolute_difference_in_changes_between_members_as_percent_of_their_mean_size": null}, "one-shot HSE06 against r²SCAN+rVV10": {"on_each_member's_sign": {"agree": 3, "disagree": 0}, "on_each_pair's_order": {"agree": 0, "disagree": 0, "too_close_to_tell": 3}, "mean_difference": 0.266, "mean_absolute_difference_as_percent_of_the_mean_size": 28.0, "mean_absolute_difference_in_changes_between_members_as_percent_of_their_mean_size": null}}}, {"quantity": "the film's energy over the compound's usual crystal, against free H2O at 0 K, in meV per cation", "methods_and_checks": ["Single points, in VASP unless another code is named, on r²SCAN+rVV10 structures that the learned potential PET-MAD searched, at 0 K with static nuclei. One-shot HSE06 is HSE06's energy and levels on r²SCAN+rVV10's orbitals, without self-consistency. r²SCAN+rVV10's adsorption energies of water, with no vibrations, against 10 heats measured on oxides' powders: 39% off on average (our mark is 25%), and 10 are too large in size; the changes between them are 59% off (mark 50%), and 26 of 33 go the right way. This missed our marks. r²SCAN+rVV10's adsorption energies of water and ammonia, with no vibrations, against 6 from thermal desorption off single faces of TiO2 and MgO: 24% off on average (our mark is 25%), and 5 are too large in size; the changes between them are 40% off (mark 50%), and 6 of 6 go the right way. This met our marks. r²SCAN+rVV10's surface energies with water, against 7 measured on powders: 62% off on average (our mark is 25%), and 0 are too large in size; the changes between them are 92% off (mark 50%), and 13 of 17 go the right way. This missed our marks. A search with twice the effort, from another seed, found a lower form, by over 0.02 J/m², in 3 of 34 films with an ending or moved ions that keep their phase. The largest gain was 0.09 J/m², or 8% of their mean surface energy. The records give the forms so found, but a film with no such start may have missed as much."], "members": [{"member": "HfO2", "note": "Some of its molecules are on no cation, and its levels depend on how those are turned, so they aren't compared.", "r²SCAN+rVV10": -226.1, "r²SCAN": -195.0, "PBEsol": -226.5, "LDA": -409.1, "one-shot HSE06": -120.8}, {"member": "ZrO2", "note": "Some of its molecules are on no cation, and its levels depend on how those are turned, so they aren't compared.", "r²SCAN+rVV10": -239.2, "r²SCAN": -209.4, "PBEsol": -238.2, "LDA": -419.3, "one-shot HSE06": -136.4}, {"member": "Hf0.5Zr0.5O2", "note": "Some of its molecules are on no cation, and its levels depend on how those are turned, so they aren't compared.", "r²SCAN+rVV10": -235.3, "r²SCAN": -205.3, "PBEsol": -236.0, "LDA": -418.8, "one-shot HSE06": -132.2}], "agreement": {"margin": 3.0, "all methods": {"on_each_member's_sign": {"agree": 3, "disagree": 0}, "on_each_pair's_order": {"agree": 2, "disagree": 0, "too_close_to_tell": 1}}, "r²SCAN against r²SCAN+rVV10": {"on_each_member's_sign": {"agree": 3, "disagree": 0}, "on_each_pair's_order": {"agree": 3, "disagree": 0}, "mean_difference": 30.3, "mean_absolute_difference_as_percent_of_the_mean_size": 13.0, "mean_absolute_difference_in_changes_between_members_as_percent_of_their_mean_size": 9.9}, "PBEsol against r²SCAN+rVV10": {"on_each_member's_sign": {"agree": 3, "disagree": 0}, "on_each_pair's_order": {"agree": 2, "disagree": 0, "too_close_to_tell": 1}, "mean_difference": -0.0333, "mean_absolute_difference_as_percent_of_the_mean_size": 0.3, "mean_absolute_difference_in_changes_between_members_as_percent_of_their_mean_size": 13.0}, "LDA against r²SCAN+rVV10": {"on_each_member's_sign": {"agree": 3, "disagree": 0}, "on_each_pair's_order": {"agree": 2, "disagree": 0, "too_close_to_tell": 1}, "mean_difference": -182.0, "mean_absolute_difference_as_percent_of_the_mean_size": 78.0, "mean_absolute_difference_in_changes_between_members_as_percent_of_their_mean_size": 26.0}, "one-shot HSE06 against r²SCAN+rVV10": {"on_each_member's_sign": {"agree": 3, "disagree": 0}, "on_each_pair's_order": {"agree": 3, "disagree": 0}, "mean_difference": 104.0, "mean_absolute_difference_as_percent_of_the_mean_size": 44.4, "mean_absolute_difference_in_changes_between_members_as_percent_of_their_mean_size": 19.1}}}, {"quantity": "the energy of the change from the bare film, against free H2O at 0 K, in eV for each (H2O taken up)", "methods_and_checks": ["Single points, in VASP unless another code is named, on r²SCAN+rVV10 structures that the learned potential PET-MAD searched, at 0 K with static nuclei. One-shot HSE06 is HSE06's energy and levels on r²SCAN+rVV10's orbitals, without self-consistency. r²SCAN+rVV10's adsorption energies of water, with no vibrations, against 10 heats measured on oxides' powders: 39% off on average (our mark is 25%), and 10 are too large in size; the changes between them are 59% off (mark 50%), and 26 of 33 go the right way. This missed our marks. r²SCAN+rVV10's adsorption energies of water and ammonia, with no vibrations, against 6 from thermal desorption off single faces of TiO2 and MgO: 24% off on average (our mark is 25%), and 5 are too large in size; the changes between them are 40% off (mark 50%), and 6 of 6 go the right way. This met our marks. r²SCAN+rVV10's surface energies with water, against 7 measured on powders: 62% off on average (our mark is 25%), and 0 are too large in size; the changes between them are 92% off (mark 50%), and 13 of 17 go the right way. This missed our marks. A search with twice the effort, from another seed, found a lower form, by over 0.02 J/m², in 3 of 34 films with an ending or moved ions that keep their phase. The largest gain was 0.09 J/m², or 8% of their mean surface energy. The records give the forms so found, but a film with no such start may have missed as much."], "members": [{"member": "HfO2", "note": "Some of its molecules are on no cation, and its levels depend on how those are turned, so they aren't compared.", "r²SCAN+rVV10": -1.378, "r²SCAN": -1.241, "PBEsol": -1.225, "LDA": -1.585, "one-shot HSE06": -1.07}, {"member": "ZrO2", "note": "Some of its molecules are on no cation, and its levels depend on how those are turned, so they aren't compared.", "r²SCAN+rVV10": -1.313, "r²SCAN": -1.182, "PBEsol": -1.173, "LDA": -1.534, "one-shot HSE06": -1.029}, {"member": "Hf0.5Zr0.5O2", "note": "Some of its molecules are on no cation, and its levels depend on how those are turned, so they aren't compared.", "r²SCAN+rVV10": -1.341, "r²SCAN": -1.209, "PBEsol": -1.198, "LDA": -1.56, "one-shot HSE06": -1.05}], "agreement": {"margin": 0.03, "all methods": {"on_each_member's_sign": {"agree": 3, "disagree": 0}, "on_each_pair's_order": {"agree": 1, "disagree": 0, "too_close_to_tell": 2}}, "r²SCAN against r²SCAN+rVV10": {"on_each_member's_sign": {"agree": 3, "disagree": 0}, "on_each_pair's_order": {"agree": 2, "disagree": 0, "too_close_to_tell": 1}, "mean_difference": 0.133, "mean_absolute_difference_as_percent_of_the_mean_size": 9.9, "mean_absolute_difference_in_changes_between_members_as_percent_of_their_mean_size": 9.2}, "PBEsol against r²SCAN+rVV10": {"on_each_member's_sign": {"agree": 3, "disagree": 0}, "on_each_pair's_order": {"agree": 1, "disagree": 0, "too_close_to_tell": 2}, "mean_difference": 0.145, "mean_absolute_difference_as_percent_of_the_mean_size": 10.8, "mean_absolute_difference_in_changes_between_members_as_percent_of_their_mean_size": 20.0}, "LDA against r²SCAN+rVV10": {"on_each_member's_sign": {"agree": 3, "disagree": 0}, "on_each_pair's_order": {"agree": 1, "disagree": 0, "too_close_to_tell": 2}, "mean_difference": -0.216, "mean_absolute_difference_as_percent_of_the_mean_size": 16.0, "mean_absolute_difference_in_changes_between_members_as_percent_of_their_mean_size": 21.5}, "one-shot HSE06 against r²SCAN+rVV10": {"on_each_member's_sign": {"agree": 3, "disagree": 0}, "on_each_pair's_order": {"agree": 1, "disagree": 0, "too_close_to_tell": 2}, "mean_difference": 0.294, "mean_absolute_difference_as_percent_of_the_mean_size": 21.9, "mean_absolute_difference_in_changes_between_members_as_percent_of_their_mean_size": 36.9}}}, {"quantity": "the mean surface stress, in N/m", "methods_and_checks": ["Single points, in VASP unless another code is named, on r²SCAN+rVV10 structures that the learned potential PET-MAD searched, at 0 K with static nuclei. One-shot HSE06 is HSE06's energy and levels on r²SCAN+rVV10's orbitals, without self-consistency. It hasn't been checked against measurements. A search with twice the effort, from another seed, found a lower form, by over 0.02 J/m², in 3 of 34 films with an ending or moved ions that keep their phase. The largest gain was 0.09 J/m², or 8% of their mean surface energy. The records give the forms so found, but a film with no such start may have missed as much."], "members": [{"member": "HfO2", "note": "Some of its molecules are on no cation, and its levels depend on how those are turned, so they aren't compared.", "r²SCAN+rVV10": -1.22}, {"member": "ZrO2", "note": "Some of its molecules are on no cation, and its levels depend on how those are turned, so they aren't compared.", "r²SCAN+rVV10": -0.98}, {"member": "Hf0.5Zr0.5O2", "note": "Some of its molecules are on no cation, and its levels depend on how those are turned, so they aren't compared.", "r²SCAN+rVV10": -1.17}]}, {"quantity": "the polar shift in the film's middle, as a percentage of the crystal's", "methods_and_checks": ["Single points, in VASP unless another code is named, on r²SCAN+rVV10 structures that the learned potential PET-MAD searched, at 0 K with static nuclei. One-shot HSE06 is HSE06's energy and levels on r²SCAN+rVV10's orbitals, without self-consistency. It hasn't been checked against measurements. A search with twice the effort, from another seed, found a lower form, by over 0.02 J/m², in 3 of 34 films with an ending or moved ions that keep their phase. The largest gain was 0.09 J/m², or 8% of their mean surface energy. The records give the forms so found, but a film with no such start may have missed as much. With hydrogen on the faces, the levels depend on which of several nearly tied arrangements is lowest. In 33 of our first 94 watered films with several forms, those within 0.1 eV of each other differed by over 0.5 eV in the vacuum's step, and by up to 1.9 eV, or 30% of an ionisation energy."], "members": [{"member": "HfO2", "note": "Some of its molecules are on no cation, and its levels depend on how those are turned, so they aren't compared.", "r²SCAN+rVV10": 97.0}, {"member": "ZrO2", "note": "Some of its molecules are on no cation, and its levels depend on how those are turned, so they aren't compared.", "r²SCAN+rVV10": 95.0}, {"member": "Hf0.5Zr0.5O2", "note": "Some of its molecules are on no cation, and its levels depend on how those are turned, so they aren't compared.", "r²SCAN+rVV10": 96.0}]}]}